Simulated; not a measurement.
{"formula": "PrCd", "space_group": "Pm-3m", "property": "Bader charges", "method": {"name": "r²SCAN, with Bader's analysis of the density", "program": "our DFT code", "known_error": "In our tests on ten compounds of lanthanides with 4f in the core, our DFT code's charge on the lanthanide was 0.03 to 0.08 e higher than VASP's, and no other element's differed by more."}, "notes": ["A Bader charge is not an oxidation state: in a salt it's usually smaller, and in an alloy it also counts how the atoms share the space.", "Our own script averages the atoms' charges, and gives any maximum of the density on a bond between two like atoms of a non-metal or metalloid to those atoms.", "Electrons between the atoms, as in an electride, count as an atom's unless the density has a maximum there.", "The remaining notes are on the crystal's structure and ground state.", "Pr is calculated as trivalent, with its 4f electrons held in the core, so their moment and levels are left out. Its PAW file is pslibrary's, regenerated with an added f projector that was set by agreement with VASP."], "caution": "The crystal's structure or ground state is in some doubt; see the notes after the results.", "structure": {"cell": {"a": 3.871}, "sites": [["Pr", "1a", 0, 0, 0], ["Cd", "1b", 0.5, 0.5, 0.5]], "relaxed_in": "r²SCAN", "starting_structure": "a measured one from the Crystallography Open Database"}, "values": {"mean_charges_e": {"Pr": 1.13, "Cd": -1.13}, "mean_basin_volumes_Å3": {"Pr": 25.6, "Cd": 32.4}}, "ground_state": {"method": "r²SCAN", "program": "our DFT code", "energy_above_hull_meV_per_atom": 0, "magnetic_order_without_4f_moments": "ferromagnetic"}, "notes_on_the_results": {"notes": ["The remaining notes are on the crystal's structure and ground state.", "DFT often gives a metal weak moments, outside its 4f shells, that the real one lacks, so this one's may not be real."]}, "run_times": {"this_property": ["Our DFT code, r²SCAN single point with Bader charges (2 atoms, 3,456 k-points, spin-polarised): 19 s on 4 vCPUs (AMD EPYC)."]}}